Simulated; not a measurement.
{"formula": "MoCrMnGa", "space_group": "F-43m", "property": "relaxed structure and formation energy", "method": {"name": "r²SCAN", "program": "dft", "known_error": "On magnetic metals in our tests, it missed measured formation enthalpies by 0.08 eV per atom and volumes by 2% on average. Its competing phases and elements may have used any of our builds. Put on one zero, their energies agreed within 0.13 meV per atom in nine of ten, but about one magnetic run in fifty ended in another state."}, "notes": ["A learned potential took the relaxation's first steps, and DFT finished it. No distortion of lower symmetry was looked for, except any that an order of spins or orbitals brings, so the crystal may be unstable against one.", "The hull is built from a list of measured and predicted phases of these elements, in the same method. Most of those were relaxed by a learned potential and then loosely by DFT, which in a few left the potential's cell as it was.", "In our tests the cohesive energies of 22 transition metals missed by 0.4 eV per atom on average, and a compound carries its elements' errors in proportion.", "The states at the Fermi level are averaged over about 0.1 eV.", "Our list of phases has no other structure of this formula, so none was compared.", "r²SCAN puts the magnetic metals Cr, Fe and Co too low in energy beside many of their compounds, so one that has been made can seem unstable, most of all where that element is among its competing phases. In our tests, the formation energies of CoSb, Co₂P, Zr₂Co, HfCo₂, FeGe, FeSi and Cr₃Si lay about 0.1 to 0.2 eV per atom above measured ones, but those of Pt's alloys with Cr or Fe (CrPt₃, FePt, FePt₃ and Fe₃Pt) lay about as far below.", "r²SCAN can give a metal moments that are too large, or that the real one lacks, and can choose the wrong order."], "structure": {"cell": {"a": 6.136}, "sites": [["Mo", "4a", 0, 0, 0], ["Cr", "4c", 0.25, 0.25, 0.25], ["Mn", "4d", 0.75, 0.75, 0.75], ["Ga", "4b", 0.5, 0.5, 0.5]], "relaxed_in": "r²SCAN", "before_relaxation": {"source": "a calculated one from the Open Quantum Materials Database", "space_group": "F-43m", "cell": {"a": 5.954}, "sites": [["Mo", "4a", 0, 0, 0], ["Cr", "4c", 0.25, 0.25, 0.25], ["Mn", "4d", 0.75, 0.75, 0.75], ["Ga", "4b", 0.5, 0.5, 0.5]]}}, "values": {"formation_energy_eV_per_atom": 0.023, "energy_above_hull_meV_per_atom": 176, "cohesive_energy_eV_per_atom": 3.77, "band_gap_eV": 0.0, "states_at_fermi_level_per_eV_per_atom": 0.87, "unenhanced_sommerfeld_coefficient_mJ_per_K2_per_mol_of_atoms": 2.06, "density_g_per_cm3": 7.84, "volume_Å3_per_atom": 14.44, "magnetic_order": "ferrimagnetic", "kind_of_order_is_decided_in_this_method": true, "net_moment_μB_per_formula_unit": 5.15, "dimensions_of_bonding": 3, "is_polar": false, "nearest_neighbours_Å": {"Cr–Ga": 2.66, "Mo–Cr": 2.66, "Mo–Mn": 2.66}, "neighbours": {"Mo": "4 Cr at 2.66 Å, 4 Mn at 2.66 Å and 6 Ga at 3.07 Å", "Cr": "4 Ga at 2.66 Å, 4 Mo at 2.66 Å and 6 Mn at 3.07 Å", "Mn": "4 Mo at 2.66 Å, 4 Ga at 2.66 Å and 6 Cr at 3.07 Å", "Ga": "4 Cr at 2.66 Å, 4 Mn at 2.66 Å and 6 Mo at 3.07 Å"}, "lowest_mixture_of_other_formulas": [{"formula": "Mo3Ga", "space_group": "Pm-3n", "share_of_atoms": 0.333, "formation_energy_eV_per_atom": -0.187, "structure_is_from": "the Materials Project"}, {"formula": "Mn2CrGa", "space_group": "Fm-3m", "share_of_atoms": 0.333, "formation_energy_eV_per_atom": -0.153, "structure_is_by_analogy": true}, {"formula": "MnGa", "space_group": "P4/mmm", "share_of_atoms": 0.167, "formation_energy_eV_per_atom": -0.236, "structure_is_from": "the Materials Project"}, {"formula": "Cr", "share_of_atoms": 0.167}], "energy_above_that_mixture_meV_per_atom": 176}, "notes_on_the_results": {"notes": ["The formation energy is relative to bcc Mo, antiferromagnetic bcc Cr, antiferromagnetic δ-Mn (lower in r²SCAN than its usual form) and α-Ga."]}, "run_times": {"relaxation_and_ground_state": ["The learned potential PET-OMat, first guess at the structure, which DFT may not use (4 atoms): 7 s on 4 vCPUs (Intel Xeon).", "r²SCAN single point, 2 runs (4 atoms, spin-polarised): 8 s (6×6×6 k-mesh) and 12 s (9×9×9 k-mesh, light settings) on 4 vCPUs (AMD EPYC).", "r²SCAN relaxation (4 atoms, 9×9×9 k-mesh, spin-polarised, 7 steps): 16 s on 4 vCPUs (AMD EPYC).", "r²SCAN relaxation, 5 runs (spin-polarised): from 11 s (4 atoms, 15×15×15 k-mesh, 5 steps) to 42 s (16 atoms, 200 k-points, 6 steps) on 16 vCPUs, summing to 99 s.", "r²SCAN single point, 7 runs (spin-polarised, light settings): from 7 s (4 atoms, 9×9×9 k-mesh) to 36 s (8 atoms, 512 k-points) on 4 vCPUs (AMD EPYC), summing to 2.1 min.", "r²SCAN single point, 6 runs (spin-polarised): from 9 s (8 atoms, 864 k-points) to 57 s (16 atoms, 1,024 k-points) on 16 vCPUs, summing to 2.0 min.", "r²SCAN single point with band energies (4 atoms, 16×16×16 k-mesh, bands at 132 k-points, spin-polarised): 27 s on 4 vCPUs (AMD EPYC).", "Together these used 71 vCPU-minutes."]}}